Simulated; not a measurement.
{"formula": "Sr4Ru2O9", "space_group": "P321", "property": "magnetic ordering temperature, exchange couplings and magnons", "method": {"name": "r²SCAN linear response, with a classical Monte Carlo", "program": "The DFT code and UppASD 6.0.2"}, "notes": ["The spins are turned slightly, with all the electrons free to relax, and the energy is mapped on E = −Σ J e·e over pairs of unit vectors, so a positive J favours parallel spins.", "The magnons are from linear spin-wave theory without anisotropy.", "The Curie–Weiss temperature is much rougher than an ordering temperature, and can have the wrong sign where couplings compete.", "A coupling's neighbours are the number of such pairs that an atom of its first site has, on average.", "With the same couplings, quantum spins S would have mean-field and Curie–Weiss temperatures (S + 1)/S times as large as these classical ones.", "An element's sites are numbered as they come in the structure.", "The remaining notes are on the crystal's structure and ground state.", "r²SCAN can choose the wrong magnetic order, or give one to a crystal that really has none."], "caution": "Some of these results are doubtful; see the notes after them.", "values": {"neel_temperature_K": 66, "mean_field_temperature_K": 111, "curie_weiss_temperature_K": -143, "model_keeps_the_order": true, "magnon_bandwidth_meV": 23, "fastest_magnon_speed_km_per_s": 8.3, "mean_spins_with_what_they_induce_μB": {"Ru1": 2.9, "Ru2": 2.88, "Ru3": 2.9}, "chief_couplings": [{"pair": "Ru2–Ru3", "distance_Å": 2.77, "neighbours": 1, "spins": "opposed", "J_meV": -14.2}, {"pair": "Ru2–Ru3", "distance_Å": 5.34, "neighbours": 1, "spins": "opposed", "J_meV": -4.8}, {"pair": "Ru1–Ru1", "distance_Å": 2.78, "neighbours": 1, "spins": "opposed", "J_meV": -11.8}, {"pair": "Ru1–Ru2", "distance_Å": 5.63, "neighbours": 3, "spins": "opposed", "J_meV": -3.6}, {"pair": "Ru2–Ru2", "distance_Å": 5.7, "neighbours": 3, "spins": "opposed", "J_meV": -2.9}, {"pair": "Ru3–Ru3", "distance_Å": 5.74, "neighbours": 3, "spins": "opposed", "J_meV": -2.8}]}, "structure": {"cell": {"a": 9.653, "c": 8.107}, "sites": [["Sr", "3e", 0.3239, 0, 0], ["Sr", "3f", 0.3491, 0, 0.5], ["Sr", "6g", 0.018, 0.6819, 0.2466], ["Ru", "2c", 0, 0, 0.1717], ["Ru", "2d", "1/3", "2/3", 0.0728], ["Ru", "2d", "1/3", "2/3", 0.4146], ["O", "3e", 0.8456, 0, 0], ["O", "6g", 0.0096, 0.177, 0.7189], ["O", "6g", 0.1623, 0.5155, 0.2456], ["O", "6g", 0.1754, 0.684, 0.961], ["O", "6g", 0.1739, 0.6871, 0.5273]], "relaxed_in": "r²SCAN", "starting_structure": "a calculated one from the Materials Project"}, "ground_state": {"method": "r²SCAN", "program": "dft", "energy_above_hull_meV_per_atom": 0, "magnetic_order": "antiferromagnetic"}, "notes_on_the_results": {"notes": ["With all its spins parallel, the crystal lies 169 meV per spin above this order in r²SCAN, which is far more than in the model. So its spins don't follow the model, and none of these values can be relied on.", "In this calculation it is an insulator. The moments on O2 (0.25 μB), O4 (0.26 μB) and O5 (0.25 μB) count as induced, and not as spins. Induced moments are by Hirshfeld's partitioning.", "All of one atom's couplings add up to: Ru1 +22.4, Ru2 +34.0, Ru3 +26.5 meV. In such a sum each counts as positive where it favours this order. The model fades them out between 7 and 14 Å, and each sum is of the faded ones, though the chief couplings are given whole. In the model, parallel spins lie 32 meV per spin above this order, with the structure held.", "In the model this order is stable against every small turn, so no spiral, canting or other order lies lower.", "The response is on a k-mesh of 36 points, with a smearing of 0.05 eV.", "Moments on 4d and 5d elements, here Ru, often shrink when they're turned far, which this model leaves out.", "The remaining notes are on the crystal's structure and ground state.", "Without a U, the gap in r²SCAN of a compound with moments on an open d shell can be several times too narrow.", "The ground state leaves out spin–orbit coupling, which is strong on Ru, and can change or remove the moments, and with them the order and any gap."]}, "run_times": {"this_property": ["r²SCAN single point (45 atoms, 36 k-points, spin-polarised, light settings): 26 s on 16 vCPUs (AMD EPYC).", "r²SCAN single point with exchange couplings (45 atoms, 36 k-points, spin-polarised): 13 min on 16 vCPUs (Intel Xeon).", "UppASD, classical Heisenberg Monte Carlo temperature scan with the model's ground state and spin waves (6 spins and 294 couplings per cell, supercells of some thousands of spins): 99 s on 2 vCPUs (AMD EPYC).", "Together these used 3.7 vCPU-hours."]}}